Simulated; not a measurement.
{"property": "core-level binding energies and their shifts (XPS)", "surface": "Si(100)-(2×1), with one Cl on each dimer atom", "species": "AlMe2(OiPr) (isopropoxodimethylaluminium), after a reaction on the surface. It is split into C4H10AlClO (with Cl from the slab, with no bond to the surface) and CH3 (bonded to the surface's Si). Within the adsorbate 1 Al–C bond opened. Within the slab 1 Si–Cl bond opened.", "structure_from": "r²SCAN+rVV10 in our DFT code relaxed it, after a search with a learned potential. That search was for the whole adsorbate and met this product on the way, so other products may lie lower, and the barrier to it wasn't calculated. In that functional it lies at -1.47 eV from the clean slab and the free adsorbate.", "series": ["Core levels of the products of the adsorption of compounds of Al on Si(100)-(2×1), with one Cl on each dimer atom, changing the ligands", "Core levels of the products of the adsorption of AlMe2(OiPr) on the Cl-ended (100) faces of Si and Ge, changing the share of Ge", "Core levels of the products of the adsorption of AlMe2(OiPr) on Si(100), changing how the surface is ended"], "slab": "The slab was cut from the bulk crystal, with 7 atomic layers and an H-capped back. The lowest 2 layers and their H are held. Here its cell has 56 Si, 29 H, 8 Cl, Al, 5 C and O in all, on 1.18 nm², which makes 0.85 of the added species per nm².", "definition": "A binding energy is the energy that takes one electron out of that atom's core shell, with the other electrons relaxed and the nuclei held, as in the main line of an X-ray photoelectron spectrum (XPS). It counts from the clean face's vacuum level, with the substrate's own lines held where they are on the clean face, as spectra are aligned in practice. A measured spectrum counts from the sample's Fermi level, and so lies several eV lower, so it's the distances between the lines here, the substrate's included, that compare with one. A shift is this line less the other, so that a positive one is a higher binding energy. Its initial-state part is the change in the depth of the shell's Kohn–Sham level without a hole, and its final-state part is the rest, which is negative where the hole is better screened. Satellites, multiplets and vibrations are left out.", "method": "Plane-wave PAW DFT in VASP 6.6.1, in r²SCAN, HSE06 and PBEsol, all on that one structure, with a cutoff of 450 eV, real-space projectors, Gaussian smearing of 0.05 eV, a shifted 2×2 mesh, and the Coulomb kernel cut off across the vacuum. The PAW files are Si_GW, H, Cl_GW, Al_GW, C and O. Each energy is the difference of two self-consistent total energies, with and without the hole (ΔSCF). The hole is spherical and has no spin, and the rest of the core is frozen. The runs have no spin. The electron leaves the slab. Our own classical correction turns the thin slab, with a hole in every cell, into a thick solid with one hole. It treats the hole as a charge in a layered dielectric (after Komsa and Pasquarello, Phys. Rev. Lett. 110, 095505, 2013), whose permittivity is the slab's own answer to a field in r²SCAN. With a hole the bands' fillings are held, with few or no empty bands, so VASP's warnings of too few bands and of their order are expected. The energy is minimised until a step gains under 3 meV, or for at most 16 steps (twice, if those still gain over 30), in PBEsol from the ground state's orbitals, and then in each other functional from the last one's. That aims at the state which grows out of the ground state, though where the hole pulls an empty level down, electrons can drift into it. HSE06 took one point of that mesh, plus r²SCAN's change from there to the whole mesh. Charges are Bader's, from critic2, and count the hole's own. They're only a rough guide to a shift, since a hole makes its atom's basin swell, and the border between two atoms of one element moves easily. So a species' gain of Bader electrons overstates what the hole draws from the slab, most of all where its atom is bonded to the surface. A bond here is a distance within about 0.4 Å of the sum of two covalent radii. For H that is 0.3 Å, so a line's fragment may be named without an H that bridges to the surface.", "scale": "The calculation gives only differences, so each functional is made to match one measured line of each element, which no shift depends on: Al 2p3/2 at 72.7 eV from the Fermi level in aluminium (as given by Preobrajenski et al., 2021), with HSE06 made to match r²SCAN on AlCl3 gas instead; C 1s at 290.84 eV in CH4 gas (as given by Wang and Chong, 2025); O 1s at 539.9 eV in H2O gas (as given by Ozaki et al., 2016); Si 2p3/2 at 107.1 eV in SiH4 gas (our estimate from the 107.3 eV that Ozaki et al., 2016 give for Si 2p, which we take for the doublet's centre); Cl 2p3/2 at 207.39 eV in HCl gas (as given by Beach, 1985). ", "known_errors": "Our lab check was on bare and ended faces of Si, Ge, diamond and SiC, small organic molecules on Si and Ge, and bare III–V faces. r²SCAN missed 31 measured shifts between two lines of one element in one sample by 0.12 eV on average, or 25% of their mean size (HSE06 by 0.12 eV and PBEsol by 0.14 eV), and by 0.6 at most, and had the right sign in 24 of the 25 of 0.2 eV or more. It missed 6 distances between lines of unlike elements by 0.17 eV on average, or 0.06% (HSE06 by 0.16 eV and PBEsol by 0.24 eV), and by 0.3 at most. In a change of those from one species or surface to another it missed by 0.23 eV, or 25% of the changes' mean size. That met our own marks. It had no case like this one, with such a species on this sort of substrate, so these values' errors may be larger. The scale of Al is set in a metallic crystal, and carries over to other materials less well. On such scales r²SCAN's binding energies of gases were off from measurements by -0.1 to +0.1 eV for Sn, -1.2 to -0.3 eV for Ti, -1.1 to -0.3 eV for Cr, +0.3 to +0.4 eV for Fe and +0.2 to +0.9 eV for Co (at most 0.3%), and no other element was tested. A distance between such a line and another element's has that error too, and shifts between like compounds should be surer. On the molecules by which we chose the PAW files, r²SCAN's shifts differed on average from those of all-electron PySCF, whose whole core relaxes, by 0.15 eV for Al (6%; 6 molecules; 0.09 eV in the final-state part alone), 0.05 eV for C (1%; 10 molecules; 0.03 eV in the final-state part alone), 0.03 eV for O (2%; 8 molecules; 0.05 eV in the final-state part alone), 0.18 eV for Si (7%; 6 molecules; 0.11 eV in the final-state part alone) and 0.09 eV for Cl (3%; 7 molecules; 0.03 eV in the final-state part alone). In tests on a few insulators and semiconductors, a line moved by 0.03 eV on average and 0.16 at most with the holes twice as far apart, at the same coverage (21 holes, in PBEsol); by 0.03 eV on average and 0.10 at most with a thicker slab (9 holes, in PBEsol); by 0.01 eV on average and 0.08 at most with a finer k-mesh (15 holes, in PBEsol); by 0.03 eV on average and 0.13 at most with a cutoff of 600 eV and exact projectors (9 holes, in r²SCAN). No shift of a surface species from a free molecule was checked against measurements, and such a one also has the error of the face's vacuum level. The lines are for this coverage, and include the field of the species in the other cells. In three PBEsol tests outside metals, a quarter of the coverage moved a line by 0.14 to 0.37 eV, or 14 to 27% of the species' change to the vacuum level. A line also depends on its structure: bonds 0.02 Å shorter moved one molecule's Hf 4f by 0.22 eV.", "substrate": {"about": "Its own lines are of a hole on one atom near the clean slab's middle, which is only 6 Å under its outermost atoms, moved by their initial-state shifts to the mean of that element's atoms there.", "binding_energy_eV": {"Si 2p3/2": {"r²SCAN": 104.93, "HSE06": 105.07, "PBEsol": 105.01}}, "standard_deviation_of_those_atoms'_levels_in_r²SCAN_eV": {"Si": 0.14}, "electronic_permittivity_in_the_slab's_middle_in_r²SCAN": 11.4, "change_of_the_vacuum_level_from_the_clean_face's_in_r²SCAN_eV": -0.12}, "lines": [{"line": "Al 2p3/2", "atom": "Al1", "which_is": "Al in C4H10AlO, bonded to O and C, and to Cl of the surface", "atoms_like_it_with_itself": 1, "bond_lengths_ang": {"O": [1.68], "C": [1.93], "surface Cl": [2.11]}, "height_over_the_clean_face's_outermost_heavy_atom_ang": 2.9, "binding_energy_eV": {"r²SCAN": 79.58, "HSE06": 79.6, "PBEsol": 79.4}, "shifts": [{"from": "free AlMe2(OiPr)'s Al bonded to O and 2 C", "eV": {"r²SCAN": 0.14, "HSE06": 0.17, "PBEsol": 0.03}, "initial-state_part_in_r²SCAN_eV": 1.26, "final-state_part_in_r²SCAN_eV": -1.12}], "in_r²SCAN": {"bader_charge_without_and_with_the_hole_e": [2.33, 2.48], "species'_gain_of_bader_electrons_with_the_hole": 0.33, "correction_for_the_hole's_images_already_included_eV": 3.44}}, {"line": "C 1s", "atom": "C2", "which_is": "C in CH3, bonded to 3 H, and to Si of the surface", "atoms_like_it_with_itself": 1, "bond_lengths_ang": {"H": [1.09, 1.09, 1.09], "surface Si": [1.88]}, "height_over_the_clean_face's_outermost_heavy_atom_ang": -0.1, "binding_energy_eV": {"r²SCAN": 289.33, "HSE06": 289.39, "PBEsol": 289.29}, "shifts": [{"from": "free AlMe2(OiPr)'s C bonded to 3 H and Al", "eV": {"r²SCAN": -0.25, "HSE06": -0.23, "PBEsol": -0.39}, "initial-state_part_in_r²SCAN_eV": 1.84, "final-state_part_in_r²SCAN_eV": -2.09}], "in_r²SCAN": {"bader_charge_without_and_with_the_hole_e": [-0.79, -1.44], "species'_gain_of_bader_electrons_with_the_hole": 0.3, "correction_for_the_hole's_images_already_included_eV": 2.91}}, {"line": "O 1s", "atom": "O3", "which_is": "O in C4H10AlO, bonded to C and Al", "atoms_like_it_with_itself": 1, "bond_lengths_ang": {"C": [1.42], "Al": [1.68]}, "height_over_the_clean_face's_outermost_heavy_atom_ang": 2.9, "binding_energy_eV": {"r²SCAN": 536.24, "HSE06": 536.22, "PBEsol": 536.33}, "shifts": [{"from": "free AlMe2(OiPr)'s O bonded to C and Al", "eV": {"r²SCAN": -0.56, "HSE06": -0.53, "PBEsol": -0.59}, "initial-state_part_in_r²SCAN_eV": 0.53, "final-state_part_in_r²SCAN_eV": -1.09}], "in_r²SCAN": {"bader_charge_without_and_with_the_hole_e": [-1.41, -0.78], "species'_gain_of_bader_electrons_with_the_hole": 0.15, "correction_for_the_hole's_images_already_included_eV": 3.46}}, {"line": "C 1s", "atom": "C4", "which_is": "C in C4H10AlO, bonded to H, O and 2 C", "atoms_like_it_with_itself": 1, "bond_lengths_ang": {"H": [1.1], "O": [1.42], "C": [1.52, 1.52]}, "height_over_the_clean_face's_outermost_heavy_atom_ang": 2.7, "binding_energy_eV": {"r²SCAN": 291.15, "HSE06": 291.21, "PBEsol": 291.16}, "shifts": [{"from": "free AlMe2(OiPr)'s C bonded to H, O and 2 C", "eV": {"r²SCAN": -0.75, "HSE06": -0.73, "PBEsol": -0.78}, "initial-state_part_in_r²SCAN_eV": 0.35, "final-state_part_in_r²SCAN_eV": -1.1}], "in_r²SCAN": {"bader_charge_without_and_with_the_hole_e": [0.55, -0.55], "species'_gain_of_bader_electrons_with_the_hole": 0.1, "correction_for_the_hole's_images_already_included_eV": 3.46}}, {"line": "C 1s", "atom": "C5", "which_is": "C in C4H10AlO, bonded to 3 H and Al", "atoms_like_it_with_itself": 1, "bond_lengths_ang": {"H": [1.09, 1.09, 1.09], "Al": [1.93]}, "height_over_the_clean_face's_outermost_heavy_atom_ang": 3.2, "binding_energy_eV": {"r²SCAN": 288.99, "HSE06": 289.05, "PBEsol": 289.06}, "shifts": [{"from": "free AlMe2(OiPr)'s C bonded to 3 H and Al", "eV": {"r²SCAN": -0.59, "HSE06": -0.56, "PBEsol": -0.62}, "initial-state_part_in_r²SCAN_eV": 0.5, "final-state_part_in_r²SCAN_eV": -1.09}], "in_r²SCAN": {"bader_charge_without_and_with_the_hole_e": [-0.73, -1.4], "species'_gain_of_bader_electrons_with_the_hole": 0.14, "correction_for_the_hole's_images_already_included_eV": 3.52}}, {"line": "C 1s", "atom": "C6", "which_is": "C in C4H10AlO, bonded to 3 H and C", "atoms_like_it_with_itself": 2, "bond_lengths_ang": {"H": [1.09, 1.09, 1.09], "C": [1.52]}, "height_over_the_clean_face's_outermost_heavy_atom_ang": 3.2, "binding_energy_eV": {"r²SCAN": 289.43, "HSE06": 289.46, "PBEsol": 289.44}, "shifts": [{"from": "free AlMe2(OiPr)'s C bonded to 3 H and C", "eV": {"r²SCAN": -0.86, "HSE06": -0.84, "PBEsol": -0.88}, "initial-state_part_in_r²SCAN_eV": 0.21, "final-state_part_in_r²SCAN_eV": -1.07}], "in_r²SCAN": {"bader_charge_without_and_with_the_hole_e": [-0.02, -1.12], "species'_gain_of_bader_electrons_with_the_hole": 0.09, "correction_for_the_hole's_images_already_included_eV": 3.52}}, {"line": "Si 2p3/2", "atom": "Si7", "which_is": "surface Si bonded to 3 Si, and to C of the species", "atoms_like_it_with_itself": 1, "bond_lengths_ang": {"Si": [2.36, 2.36, 2.41], "species C": [1.88]}, "height_over_the_clean_face's_outermost_heavy_atom_ang": -1.9, "binding_energy_eV": {"r²SCAN": 105.12, "HSE06": 105.26, "PBEsol": 105.16}, "shifts": [{"from": "the substrate's own line", "eV": {"r²SCAN": 0.19, "HSE06": 0.19, "PBEsol": 0.16}, "initial-state_part_in_r²SCAN_eV": -0.02, "final-state_part_in_r²SCAN_eV": 0.21}], "in_r²SCAN": {"bader_charge_without_and_with_the_hole_e": [0.92, -0.65], "correction_for_the_hole's_images_already_included_eV": 2.67}}, {"line": "Cl 2p3/2", "atom": "Cl8", "which_is": "surface Cl bonded to Al of the species", "atoms_like_it_with_itself": 1, "bond_lengths_ang": {"species Al": [2.11]}, "height_over_the_clean_face's_outermost_heavy_atom_ang": 2.5, "binding_energy_eV": {"r²SCAN": 204.35, "HSE06": 204.35, "PBEsol": 204.33}, "in_r²SCAN": {"bader_charge_without_and_with_the_hole_e": [-0.82, 0.01], "correction_for_the_hole's_images_already_included_eV": 3.41}}], "agreement_of_the_functionals": {"shifts_whose_sign_they_agree_on": 6, "shifts_whose_sign_they_disagree_on": 0, "other_shifts_within_0.1_eV_of_zero_in_one_or_more": 1, "their_mean_span": "0.08 eV, or 16% of the shifts' mean size"}, "clean_face's_top_atoms'_binding_energies_in_r²SCAN_eV": ["Cl bonded to Si, 0.0 Å deep: 204.56", "Si bonded to Cl and 3 Si, 1.9 Å deep: 105.80", "Si bonded to 4 Si, 3.2 Å deep: 104.85"], "structure": {"about": "In Å, with z along the outward normal. The atoms with lines are numbered, and the rest of the species and the slab's nearest atoms follow.", "cell_ang": [[10.872, 0.0, 0.0], [0.0, 10.872, 0.0], [0.0, 0.0, 26.0]], "atoms": ["Al1 0.00 0.00 0.00", "C2 0.02 -0.70 -2.94", "O3 -1.44 -0.85 0.09", "C4 -2.83 -0.72 -0.19", "C5 1.68 -0.89 0.32", "C6 -3.54 -1.95 0.33", "Si7 0.41 -1.12 -4.74", "Cl8 -0.03 2.09 -0.33", "H 1.61 -1.96 0.12", "H 2.00 -0.77 1.36", "H 2.48 -0.47 -0.30", "H 0.95 -0.37 -2.47", "H -0.38 -1.57 -2.43", "H -0.71 0.12 -2.90", "C -3.40 0.55 0.42", "H -4.46 0.65 0.17", "H -2.88 1.44 0.05", "H -3.30 0.52 1.51", "H -2.95 -0.67 -1.28", "H -3.08 -2.86 -0.07", "H -3.47 -1.99 1.42", "H -4.59 -1.94 0.05", "Si -1.36 -2.05 -6.00", "Si 1.33 0.64 -6.00", "Si 2.11 -2.83 -4.80", "Cl -2.78 -3.33 -2.87", "Cl -2.80 2.09 -2.86", "Cl 2.62 2.05 -2.86", "Cl -5.55 -0.61 -2.85", "Cl 2.61 -3.32 -2.85", "Si -0.08 -3.35 -7.48", "Si 2.63 -0.63 -7.48"]}, "run_times": ["the ground state of a slab in VASP, in PBEsol and then r²SCAN, with its answer to a field (100 atoms): 395 s on 16 vCPUs (Intel Xeon).", "the ground state of a slab in VASP, in PBEsol and then r²SCAN and then HSE06 (100 atoms): 1,029 s on 16 vCPUs (AMD EPYC).", "a core hole of a slab in VASP, in PBEsol and then r²SCAN, 8 runs (100 atoms): 264 to 370 s each on 16 vCPUs (AMD EPYC, Intel Xeon).", "a core hole of a slab in VASP, in PBEsol and then r²SCAN and then HSE06, 8 runs (100 atoms): 353 to 848 s each on 16 vCPUs (AMD EPYC, Intel Xeon)."]}